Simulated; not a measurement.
{"formula": "CuPdSbS3", "space_group": "P2_12_12_1", "property": "elastic stiffness", "method": {"name": "r²SCAN, from the stresses under strains of about 1% with the atoms relaxed, at 0 K", "program": "dft", "known_error": "In our tests of r²SCAN on semiconductors and insulators without moments, the bulk modulus was typically 6% from the measured one (167 crystals), and the shear modulus 4%, mostly too high (57)."}, "notes": ["The constants are the independent ones, in Voigt's notation, with x along a and y in the plane of a and b.", "The first three moduli are a polycrystal's, as Hill's means of Reuss's and Voigt's bounds, and they give the sound speeds and the Debye temperature. The hydrostatic bulk modulus is a single crystal's, in the limit of zero pressure. The minimum conductivity is Cahill's estimate of what vibrations alone would carry in the same solid fully disordered, at high temperature, and isn't the crystal's.", "An elastically stable crystal can still have unstable vibrations.", "The values leave out spin–orbit coupling.", "The remaining notes are on the crystal's structure and ground state.", "r²SCAN puts Cu's and Ag's filled d levels too high, so such a compound's gap is typically 0.6 to 1.1 eV too narrow, and can close."], "structure": {"cell": {"a": 5.013, "b": 7.557, "c": 12.714}, "sites": [["Cu", "4a", 0.0266, 0.1184, 0.4361], ["Pd", "4a", 0.0059, 0.6303, 0.7508], ["Sb", "4a", 0.0417, 0.1241, 0.1278], ["S", "4a", 0.2203, 0.1284, 0.9134], ["S", "4a", 0.2284, 0.6295, 0.9161], ["S", "4a", 0.2491, 0.379, 0.7054]], "relaxed_in": "r²SCAN", "starting_structure": "a calculated one from the Open Quantum Materials Database"}, "values": {"bulk_modulus_GPa": 54.7, "shear_modulus_GPa": 23.8, "young_modulus_GPa": 62.5, "poisson_ratio": 0.31, "elastically_stable": true, "elastic_constants_GPa": {"C11": 58.1, "C12": 42.4, "C13": 41.4, "C22": 99.5, "C23": 45.2, "C33": 97.4, "C44": 19.8, "C55": 31.5, "C66": 32.3}, "density_g_per_cm3": 5.35, "hydrostatic_bulk_modulus_GPa": 52.4, "bulk_modulus_bounds_GPa": [52.4, 57.0], "shear_modulus_bounds_GPa": [22.6, 25.1], "universal_anisotropy_index": 0.65, "bulk_over_shear_modulus": 2.29, "young_moduli_along_x_y_z_GPa": [33.7, 65.2, 64.6], "linear_compressibilities_along_x_y_z_per_TPa": [12.4, 3.17, 3.53], "longitudinal_sound_speed_km_per_s": 4.02, "transverse_sound_speed_km_per_s": 2.11, "mean_sound_speed_km_per_s": 2.36, "debye_temperature_K": 259, "minimum_lattice_thermal_conductivity_W_per_m_K": 0.62}, "ground_state": {"method": "r²SCAN", "program": "dft", "energy_above_hull_meV_per_atom": 0, "magnetic_order": "none"}, "run_times": {"this_property": ["r²SCAN relaxation in a fixed cell for the elastic constants, 7 runs (24 atoms, 120 k-points): from 2.2 min (4 steps) to 11 min (6 steps) on 4 vCPUs (Intel Xeon), summing to 48 min.", "r²SCAN single point for the elastic constants (24 atoms, 120 k-points): 74 s on 4 vCPUs (Intel Xeon 6975P-C).", "Together these used 3.3 vCPU-hours."]}}